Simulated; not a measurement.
{"formula": "Zr2Pt3CuSi4", "space_group": "P-4m2", "property": "electric field gradients and quadrupole couplings", "method": {"name": "r²SCAN", "program": "dft", "known_error": "These runs use's own PAW data, which differ from the ground state's."}, "notes": ["The gradients are for atoms at rest. Vzz is the tensor's principal value of largest size. A coupling is the size of eQVzz/h, for the isotope's tabulated quadrupole moment Q (Stone, IAEA, INDC(NDS)-0833, 2021). A site's number counts its element's sites in the structure's order.", "Spin–orbit coupling is left out, which can move the gradients at and beside Pt. In our tests it moved some heavy elements' by next to nothing, and Bi's in Bi₂Se₃ by over half."], "caution": "Some of these results are doubtful; see the notes after them.", "values": {"sites": {"Zr": {"Vzz_1e21_V_per_m2": 4.91, "asymmetry": 0.16, "isotope": "91Zr", "quadrupole_coupling_size_MHz": 20.9, "highest_NQR_line_MHz": 6.23}, "Pt1": {"Vzz_1e21_V_per_m2": -13.2, "asymmetry": 0.0, "Vzz_axis": "along c"}, "Pt2": {"Vzz_1e21_V_per_m2": -14.0, "asymmetry": 0.03, "Vzz_axis": "along c (towards a neighbouring Si)"}, "Cu": {"Vzz_1e21_V_per_m2": 0.21, "asymmetry": 0.0, "isotope": "63Cu", "quadrupole_coupling_size_MHz": 1.13, "highest_NQR_line_MHz": 0.566}, "Si1": {"Vzz_1e21_V_per_m2": -2.35, "asymmetry": 0.0}, "Si2": {"Vzz_1e21_V_per_m2": -2.38, "asymmetry": 0.0}, "Si3": {"Vzz_1e21_V_per_m2": 0.71, "asymmetry": 0.18}}}, "structure": {"cell": {"a": 3.851, "c": 10.625}, "sites": [["Zr", "2g", 0, 0.5, 0.2255], ["Pt", "1a", 0, 0, 0], ["Pt", "2g", 0, 0.5, 0.6396], ["Cu", "1b", 0.5, 0.5, 0], ["Si", "1c", 0.5, 0.5, 0.5], ["Si", "1d", 0, 0, 0.5], ["Si", "2g", 0, 0.5, 0.8623]], "relaxed_in": "r²SCAN", "starting_structure": "a calculated one from the Alexandria database"}, "ground_state": {"method": "r²SCAN", "program": "dft", "energy_above_hull_meV_per_atom": 9, "magnetic_order": "none"}, "notes_on_the_results": {"notes": ["By Löwdin's projections in the DFT code, Pt1's d orbitals hold 9.00 electrons, and dxy + dx²−y² − (dxz + dyz)/2 − dz² is +0.10, with z along the axis of Vzz; Pt2's d orbitals hold 8.92 electrons, and dxy + dx²−y² − (dxz + dyz)/2 − dz² is +0.05, with z along the axis of Vzz. These counts move charge from anions to cations, so they compare only between sites with like neighbours, and to about 0.03 electron. A positive imbalance makes Vzz more positive, but uneven p orbitals, which aren't counted, often outweigh it.", "The gradient at Pt1 and Pt2 is what is left of large parts that cancel.", "At Zr, Cu, Si1, Si2 and Si3, a coarser mesh of k-points may change the gradient by up to a quarter, or by 0.04 × 10²¹ V/m² where it is small.", "We haven't compared a gradient at Pt1 and Pt2 with measurement, so the known error doesn't cover it."]}, "run_times": {"this_property": ["r²SCAN single point with electric field gradients (10 atoms, 2,420 k-points): 3.8 min on 4 vCPUs (Intel Xeon).", "r²SCAN single point with electric field gradients on a coarser k-mesh as a check (10 atoms, 1,152 k-points): 39 s on 4 vCPUs (Intel Xeon).", "r²SCAN single point (10 atoms, 588 k-points): 38 s on 4 vCPUs (AMD EPYC).", "Together these used 20 vCPU-minutes."]}}